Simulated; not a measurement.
{"formula": "Sr2GaO3Br", "space_group": "P4/nmm", "property": "one free layer's structure and bands, and the energy to peel it off the crystal", "method": {"name": "r²SCAN+rVV10, with HSE06 for the gap that is marked so", "program": "dft", "known_error": "In our tests its exfoliation energies lay within the wide scatter of measurements for three crystals and 35% under the one measurement for a fourth, the gaps of 11 monolayers were on average a fifth narrower than tunnelling spectra give on a substrate (which itself narrows them), and the ionisation energies of three dichalcogenides were within 0.15 eV of the usual values on a substrate, so that with the narrow gaps their affinities came out 0.4 to 0.6 eV too large, while wide-gap BN's ionisation energy was 1.5 eV too small. Those tests were all without HSE06."}, "notes": ["The layer's values leave out spin–orbit coupling.", "The shortest contact between the crystal's layers is Br–Br.", "The layer was relaxed with about 14 Å of vacuum between its images, keeping its symmetry, and wasn't tested for distortions or unstable vibrations. Its cell is converged to about 0.3% by its stress, with any steps made between relaxations in fixed cells.", "The space group and the ground state are the bulk crystal's, as are the sizes of the errors in the later notes, though their warnings about the method hold for the layer too.", "The remaining notes are on the crystal's structure and ground state.", "The gap in r²SCAN+rVV10 is typically 20 to 30% too narrow, by our tests."], "caution": "Some of these results are doubtful; see the notes after them.", "structure": {"free_layer": {"layer_group_in_its_standard_setting": "p4/nmm", "cell": {"a": 3.871, "b": 3.871, "gamma": 90.0}, "columns": ["element", "x", "y", "height_Å"], "atoms": [["Sr", 0.5, 0.5, -4.944], ["Sr", 0.5, 0.5, -1.358], ["Sr", 0.0, 0.0, 1.358], ["Sr", 0.0, 0.0, 4.944], ["Ga", 0.0, 0.0, -2.95], ["Ga", 0.5, 0.5, 2.95], ["O", 0.0, 0.5, -3.31], ["O", 0.5, 0.0, -3.31], ["O", 0.0, 0.0, -1.08], ["O", 0.5, 0.5, 1.08], ["O", 0.0, 0.5, 3.31], ["O", 0.5, 0.0, 3.31], ["Br", 0.0, 0.0, -6.406], ["Br", 0.5, 0.5, 6.406]], "relaxed_in": "r²SCAN+rVV10"}, "bulk_crystal": {"origin_choice": 2, "cell": {"a": 3.88, "c": 15.373}, "sites": [["Sr", "2c", 0.25, 0.25, 0.0883], ["Sr", "2c", 0.25, 0.25, 0.321], ["Ga", "2c", 0.25, 0.25, 0.8084], ["O", "2c", 0.25, 0.25, 0.9299], ["O", "4f", 0.75, 0.25, 0.215], ["Br", "2c", 0.25, 0.25, 0.5863]], "relaxed_in": "r²SCAN+rVV10", "starting_structure": "a calculated one, made by putting other elements into a structure from the Materials Project or the Crystallography Open Database and relaxing it with the learned potential PET-OMat"}}, "values": {"exfoliation_energy_meV_per_Å2": 19.0, "exfoliation_energy_meV_per_atom": 20, "layer_band_gap_eV": 3.08, "layer_gap_is_direct": false, "layer_least_direct_gap_eV": 3.67, "layer_valence_top_at": "M", "layer_conduction_bottom_at": "Γ", "layer_band_gap_hse06_eV": 4.16, "layer_ionisation_energy_eV": 6.87, "layer_electron_affinity_eV": 3.79, "layer_magnetic_order": "none", "layer_thickness_between_outermost_nuclei_Å": 12.81, "layer_strain_when_freed_percent": -0.2, "layer_spacing_in_the_crystal_Å": 15.37, "shortest_contact_between_layers_Å": 3.82}, "ground_state": {"method": "r²SCAN+rVV10", "program": "dft", "energy_above_hull_meV_per_atom": 0, "magnetic_order": "none"}, "notes_on_the_results": {"notes": ["Where the edges lie is less sure than the gap, since other valleys may come close.", "In HSE06, by the DFT code, at the same positions and without spin–orbit coupling, the layer's gap is 4.16 eV, indirect by 0.47 eV. The crystal's gap in HSE06 is 4.09 eV."]}, "run_times": {"this_property": ["r²SCAN+rVV10 single point, 4 runs (14 atoms): from 11 s to 27 s (both of those: 36 k-points, cell with vacuum) on 4 vCPUs (Intel Xeon), summing to 63 s.", "r²SCAN+rVV10 relaxation in a fixed cell, 3 runs (14 atoms, 36 k-points, cell with vacuum): from 7 s to 9 s (both of those: 5 steps) on 16 vCPUs (Intel Xeon), summing to 23 s.", "r²SCAN+rVV10 single point with band energies (14 atoms, 36 k-points, bands at 35 k-points, cell with vacuum): 12 s on 16 vCPUs (Intel Xeon).", "r²SCAN+rVV10 single point with band energies, 5 runs (14 atoms, 36 k-points, cell with vacuum): from 13 s (bands at 6 k-points) to 37 s (bands at 12 k-points) on 4 vCPUs (Intel Xeon), summing to 2.4 min.", "HSE06 single point with band energies, 2 runs (14 atoms, bands at 1 k-point): 18 s (25 k-points, cell with vacuum) and 18 s (36 k-points) on 16 vCPUs (Intel Xeon).", "Together these used 33 vCPU-minutes."]}}